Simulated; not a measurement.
{"formula": "Cu2O(AsO4)", "space_group": "Pc", "property": "band gap", "method": {"name": "HSE06, without phonons or spin–orbit coupling", "program": "dft", "known_error": "In our tests on nine magnetic oxides of copper, HSE06's gap was always wider than the measured one, by 1.4 eV on average."}, "notes": ["HSE06 can hold up moments and open a false gap in a compound of more than divalent copper that is really a metal.", "Coordinates of k are in the reciprocal axes of the conventional cell.", "The remaining notes are on the crystal's structure and ground state.", "r²SCAN can choose the wrong magnetic order, or give one to a crystal that really has none."], "values": {"band_gap_eV": 1.29, "gap_type": "indirect", "valence_top_at": "zone-boundary point k = (0.5, 0, −0.5)", "conduction_bottom_at": "zone-boundary point k = (0, 0.5, 0.5)", "least_direct_gap_eV": 1.36, "least_direct_gap_at": "zone-boundary point k = (0.5, 0, −0.5)", "sizes_of_the_largest_moments_within_atomic_spheres_μB": {"Cu": 1.02, "O": 0.25}}, "structure": {"cell": {"a": 5.791, "b": 8.441, "c": 9.88, "beta": 125.33}, "sites": [["Cu", "2a", 0, 0.1374, 0], ["Cu", "2a", 0.064, 0.2587, 0.3542], ["Cu", "2a", 0.5583, 0.247, 0.3574], ["Cu", "2a", 0.6396, 0.358, 0.7089], ["As", "2a", 0.0337, 0.4937, 0.0958], ["As", "2a", 0.5883, 0.0013, 0.6139], ["O", "2a", 0.1888, 0.1825, 0.2233], ["O", "2a", 0.2392, 0.0382, 0.5249], ["O", "2a", 0.382, 0.4782, 0.1844], ["O", "2a", 0.444, 0.3243, 0.4836], ["O", "2a", 0.6669, 0.0095, 0.9778], ["O", "2a", 0.6743, 0.1747, 0.2218], ["O", "2a", 0.797, 0.1442, 0.7584], ["O", "2a", 0.8416, 0.3527, 0.948], ["O", "2a", 0.9347, 0.3251, 0.4979], ["O", "2a", 0.9447, 0.4778, 0.2318]], "relaxed_in": "r²SCAN", "starting_structure": "a calculated one from the Materials Project"}, "ground_state": {"method": "r²SCAN", "program": "dft", "energy_above_hull_meV_per_atom": 36, "band_gap_eV": 0.08, "magnetic_order": "antiferromagnetic"}, "notes_on_the_results": {"notes": ["The remaining notes are on the crystal's structure and ground state.", "The crystal's relaxation began in space group P2_1/c with 32 atoms in the primitive cell, and didn't keep that symmetry."]}, "run_times": {"this_property": ["HSE06 single point with band energies, 2 runs (32 atoms, 24 k-points, spin-polarised): 2.3 min (bands at 8 k-points) and 2.5 min (bands at 5 k-points) on 32 vCPUs (AMD EPYC)."]}}